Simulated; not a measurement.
{"material": "amorphous SiO₂/largely crystalline HfO₂ with an oxide layer of 75% Ti and 25% C", "family": "dipole layers between amorphous silica and largely crystalline hafnia", "design": {"dopant": "Ti", "codopant": "C", "share": 25}, "added_cations_1e14_per_cm2": {"C": 1.81, "Ti": 5.44}, "method": "Learned potentials made this structure. NEP89 quenched the two films, and PET-MAD relaxed them, and then, with every mass set to 25 u, melted the middle of the stack at 5000 K, held it at 3200 K for 4.5 ps, cooled it to 1400 K in 9 ps and then to 100 K, and relaxed it. r²SCAN at 500 eV (PAW, Γ point, dipole correction) then relaxed it for up to 12 steps, towards 0.12 eV/Å. Atoms tagged 0 stayed where the potentials put them, and those tagged 2 moved as one body. The undoped stacks' and crystalline oxides' values were calculated beforehand in the DFT code, with the same PAW files. A threshold shift is the vacuum step of a blank, which is the same stack with a layer of HfO₂, less this stack's. In trials with C alone, no chain of bonds joined the silica to the hafnia in 12 of 16 cells. The shift of such a cell is that of two separate faces with the oxide between them, and not of a bonded gate stack. About half of the carbon was free CO₂.", "check_against_measurements": "This method missed its check: for six elements, differences between mean shifts were 0.32 V off, where 0.25 was allowed and predicting no change gives 0.44. That supports a large change's direction, and not its size. The other quantities are unchecked. No measured shift was compared for C. Measured with Ti alone, in other stacks: about +0.25 V for 1 nm of its oxide (Maeng et al., Applied Physics Letters 96, 082905, 2010).", "limits": "There is no silicon channel, gate metal or fixed charge, and the layer was put at the interface by hand. The potentials have no explicit long-range electrostatics. PET-MAD's energies favour large dipoles more than r²SCAN's do, so it probably exaggerates differences between layers. The slab's free faces can set its gap. The melt's height is fixed by an assumed volume for each oxide, which the added thickness mostly repeats.", "note": "This is one small glass. Its step scatters from glass to glass by 0.6 to 1.2 V, depending on the layer, so only the mean of many is a prediction. A state's shares are as the DFT code divides it among the atoms, and another division would give other shares.", "zero_of_the_shifts": "The blank only adds HfO₂ to HfO₂, which should shift nothing, yet its vacuum step lies 0.26 ± 0.05 V from that of the stack with no layer, for an unknown cause. So the zero of these shifts is unsure by about that much, and those from the blank were mostly more negative than the measured ones. This layer's mean shift is negative from the blank and positive from the stack with no layer, so the calculation doesn't show which way it moves a threshold.", "threshold_shift_of_all_cells_V": {"mean": -0.143, "standard_error": 0.059, "cells": 124, "mean_from_the_stack_with_no_layer": 0.131}, "r2SCAN": {"vacuum_step_hafnia_less_silica_eV": -1.511, "slab_gap_eV": 3.27, "highest_filled_state_shares": {"Si": 0.0, "O": 0.94, "Hf": 0.06, "Ti": 0.0, "C": 0.0}, "lowest_empty_state_shares": {"Si": 0.0, "O": 0.2, "Hf": 0.04, "Ti": 0.74, "C": 0.01}, "threshold_shift_V": 0.031, "largest_force_left_eV_per_angstrom": 0.074, "dopants": {"C": {"effective_coordination_number": 2.94, "oxygen_bond_angstrom": 1.277, "share_of_its_oxygens_on_Si": 0.17, "share_of_its_oxygens_on_Hf": 0.33}, "Ti": {"effective_coordination_number": 4.07, "oxygen_bond_angstrom": 1.838, "share_of_its_oxygens_on_Si": 0.35, "share_of_its_oxygens_on_Hf": 0.43}}, "Si_O_Si_bridges": 42, "oxygens_on_one_Si": 12, "O_O_bonds": 0}, "structure_from_the_learned_potentials": {"cell_angstrom": [10.5, 10.5, 29.0], "elements": "Si O Si O O O O O O Si O O Si O O O Si O O O Si O O O Si O O O O O Si O Si Si Si Si Si Si O O O O O Si Si O O O Si O O Si O Si Si O O Si O Si O O O O Si O O O O O Si O O Hf O O O O O O O O Hf Hf O Hf O O Hf O O O O O O O O O Hf Hf Hf Hf Hf Hf Hf O Hf O O O O O Hf Hf Hf Hf O O O Hf O O O Hf O O O Hf O O O O O Hf Hf O O O O Hf O Hf O O O O O Ti Ti O O O O O O O Ti Ti O O C C O O O O Ti Ti", "tags": "001010011000010001111111000001010000111000110110110101100110010001101110211221221112112121212112221212111221111211212211222211222212122112121221111111111111111111111111", "positions_angstrom": [[4.132, 8.754, 5.755], [2.688, 8.373, 5.053], [7.774, 9.299, 13.166], [7.721, 10.191, 6.116], [8.613, 8.081, 12.49], [3.812, 10.216, 6.363], [1.936, 1.716, 5.874], [4.104, 2.788, 10.06], [0.639, 10.136, 12.397], [5.612, 3.394, 6.467], [0.353, 2.418, 7.963], [10.269, 0.332, 6.47], [8.254, 7.881, 8.291], [9.279, 2.835, 10.149], [8.756, 3.938, 7.726], [3.432, 5.638, 8.173], [9.342, 2.672, 8.557], [0.099, 1.991, 13.319], [10.333, 10.38, 14.948], [4.175, 3.341, 14.731], [3.16, 7.859, 11.446], [4.968, 5.217, 10.302], [6.757, 4.164, 14.897], [1.289, 6.132, 9.549], [0.407, 1.832, 6.425], [3.043, 1.366, 8.143], [9.001, 9.326, 8.273], [4.945, 4.82, 6.044], [0.233, 7.231, 5.375], [9.735, 6.092, 11.321], [9.237, 6.753, 5.813], [3.234, 7.894, 9.81], [8.638, 3.799, 6.099], [2.546, 6.866, 8.798], [3.883, 5.871, 6.618], [1.753, 7.31, 5.901], [0.882, 5.941, 11.1], [5.242, 4.541, 14.562], [2.22, 0.924, 10.601], [9.83, 2.774, 5.598], [2.514, 5.866, 5.723], [5.71, 3.415, 8.071], [8.225, 3.249, 12.401], [7.863, 2.632, 10.986], [7.04, 8.724, 5.897], [5.097, 4.99, 13.022], [6.732, 3.524, 10.325], [8.46, 1.379, 8.079], [5.316, 3.763, 9.625], [4.686, 0.252, 10.02], [4.424, 7.41, 6.643], [8.357, 6.97, 11.338], [5.634, 8.903, 5.093], [5.44, 5.875, 11.725], [2.129, 0.155, 12.031], [9.16, 6.843, 7.436], [8.917, 5.226, 5.386], [3.501, 1.321, 9.682], [8.06, 7.484, 9.827], [3.354, 1.25, 6.574], [6.888, 8.104, 7.419], [1.076, 4.453, 11.656], [7.098, 3.296, 5.802], [4.581, 2.198, 6.063], [8.854, 0.055, 7.229], [2.606, 1.147, 13.202], [6.44, 7.072, 15.886], [1.863, 7.658, 7.52], [7.035, 6.151, 11.753], [4.544, 7.206, 11.93], [10.162, 0.465, 13.412], [8.114, 7.74, 5.15], [9.183, 1.494, 23.892], [4.368, 3.166, 19.881], [7.98, 6.702, 18.067], [6.374, 1.492, 23.943], [9.184, 4.997, 23.89], [7.871, 8.488, 20.294], [1.444, 3.243, 22.131], [3.94, 8.493, 23.894], [2.82, 6.671, 18.446], [10.491, 0.814, 19.031], [1.425, 8.079, 18.841], [10.478, 10.241, 23.519], [8.757, 2.634, 17.854], [10.082, 3.757, 12.769], [3.934, 1.499, 23.888], [7.012, 4.729, 17.625], [7.812, 1.494, 22.42], [5.131, 8.42, 19.822], [3.976, 6.742, 21.934], [9.42, 7.698, 16.094], [9.19, 8.495, 23.893], [3.294, 0.13, 18.128], [1.132, 9.127, 17.212], [3.932, 4.997, 23.894], [6.373, 4.992, 23.944], [3.969, 3.25, 21.934], [1.804, 1.591, 18.523], [5.228, 6.743, 23.519], [5.108, 0.661, 17.168], [2.563, 4.995, 22.418], [9.21, 3.109, 19.737], [9.049, 6.864, 19.848], [4.442, 6.533, 19.699], [6.694, 3.244, 22.13], [10.481, 6.744, 23.515], [8.435, 4.925, 20.212], [6.154, 9.513, 17.192], [8.139, 1.458, 20.312], [1.042, 1.749, 16.73], [9.22, 3.242, 21.936], [1.778, 4.858, 18.486], [9.705, 1.13, 16.782], [7.811, 4.994, 22.419], [4.201, 10.128, 19.924], [9.223, 10.242, 21.935], [1.125, 4.994, 23.941], [7.552, 9.178, 14.777], [8.953, 10.156, 19.691], [1.124, 1.492, 23.947], [6.381, 8.495, 23.945], [6.698, 10.243, 22.127], [5.224, 3.244, 23.517], [4.336, 0.52, 15.376], [2.844, 1.499, 20.36], [6.699, 6.745, 22.133], [5.231, 10.242, 23.518], [1.448, 10.244, 22.131], [3.974, 10.24, 21.936], [10.281, 8.6, 19.833], [9.224, 6.745, 21.933], [1.814, 7.04, 11.879], [2.567, 8.495, 22.419], [2.56, 1.494, 22.42], [0.635, 3.361, 19.264], [2.89, 4.94, 20.301], [1.45, 6.745, 22.125], [6.209, 2.204, 16.752], [10.474, 3.242, 23.52], [8.677, 9.933, 17.595], [7.816, 8.494, 22.42], [1.131, 8.492, 23.942], [2.587, 8.777, 20.271], [8.692, 2.094, 15.397], [8.647, 0.149, 12.98], [0.316, 6.284, 19.019], [7.571, 3.227, 16.266], [5.86, 0.357, 11.425], [5.434, 4.82, 19.846], [5.184, 6.67, 17.66], [5.27, 1.344, 19.31], [4.735, 5.653, 15.729], [3.136, 3.226, 18.266], [6.389, 9.384, 12.343], [5.317, 1.474, 12.7], [0.36, 8.705, 15.659], [4.1, 1.663, 14.046], [10.023, 5.01, 14.223], [7.377, 1.103, 10.824], [7.943, 5.542, 17.453], [5.462, 6.478, 16.47], [8.885, 5.176, 16.657], [1.152, 5.045, 16.608], [1.134, 7.298, 14.966], [3.107, 9.358, 12.023], [7.545, 8.615, 16.47], [10.466, 5.945, 15.648]]}, "structure_after_r2SCAN": {"cell_angstrom": [10.5, 10.5, 29.0], "elements": "Si O Si O O O O O O Si O O Si O O O Si O O O Si O O O Si O O O O O Si O Si Si Si Si Si Si O O O O O Si Si O O O Si O O Si O Si Si O O Si O Si O O O O Si O O O O O Si O O Hf O O O O O O O O Hf Hf O Hf O O Hf O O O O O O O O O Hf Hf Hf Hf Hf Hf Hf O Hf O O O O O Hf Hf Hf Hf O O O Hf O O O Hf O O O Hf O O O O O Hf Hf O O O O Hf O Hf O O O O O Ti Ti O O O O O O O Ti Ti O O C C O O O O Ti Ti", "tags": "001010011000010001111111000001010000111000110110110101100110010001101110211221221112112121212112221212111221111211212211222211222212122112121221111111111111111111111111", "positions_angstrom": [[4.132, 8.754, 5.755], [2.688, 8.373, 5.053], [7.928, 9.175, 13.207], [7.721, 10.191, 6.116], [8.742, 7.993, 12.454], [3.812, 10.216, 6.363], [1.936, 1.716, 5.874], [4.068, 2.773, 10.051], [0.789, 10.013, 12.433], [5.612, 3.394, 6.467], [0.353, 2.418, 7.963], [10.269, 0.332, 6.47], [8.254, 7.881, 8.291], [9.299, 2.81, 10.154], [8.756, 3.938, 7.726], [3.432, 5.638, 8.173], [9.342, 2.672, 8.557], [0.241, 1.85, 13.378], [10.596, 10.141, 14.994], [4.325, 3.184, 14.752], [3.268, 7.73, 11.463], [5.091, 5.121, 10.351], [6.929, 3.87, 14.967], [1.287, 6.144, 9.534], [0.407, 1.832, 6.425], [3.043, 1.366, 8.143], [9.001, 9.326, 8.273], [4.945, 4.82, 6.044], [0.233, 7.231, 5.375], [9.829, 5.997, 11.314], [9.237, 6.753, 5.813], [3.3, 7.828, 9.829], [8.638, 3.799, 6.099], [2.546, 6.866, 8.798], [3.883, 5.871, 6.618], [1.753, 7.31, 5.901], [0.966, 5.842, 11.082], [5.442, 4.346, 14.616], [2.318, 0.792, 10.608], [9.83, 2.774, 5.598], [2.514, 5.866, 5.723], [5.71, 3.415, 8.071], [8.334, 3.134, 12.432], [7.926, 2.495, 11.038], [7.04, 8.724, 5.897], [5.305, 4.895, 13.107], [6.701, 3.245, 10.37], [8.46, 1.379, 8.079], [5.343, 3.672, 9.644], [4.813, 0.279, 10.01], [4.424, 7.41, 6.643], [8.46, 6.883, 11.313], [5.634, 8.903, 5.093], [5.568, 5.764, 11.776], [2.27, 0.032, 12.041], [9.16, 6.843, 7.436], [8.917, 5.226, 5.386], [3.562, 1.274, 9.674], [8.12, 7.442, 9.826], [3.354, 1.25, 6.574], [6.888, 8.104, 7.419], [1.184, 4.321, 11.533], [7.098, 3.296, 5.802], [4.581, 2.198, 6.063], [8.854, 0.055, 7.229], [2.772, 1.027, 13.203], [6.759, 6.772, 15.938], [1.863, 7.658, 7.52], [7.16, 6.044, 11.742], [4.653, 7.085, 11.955], [10.341, 0.309, 13.5], [8.114, 7.74, 5.15], [9.524, 1.028, 23.952], [4.65, 2.769, 19.927], [8.416, 6.38, 18.072], [6.715, 1.026, 24.002], [9.524, 4.53, 23.949], [8.221, 8.026, 20.358], [1.785, 2.777, 22.19], [4.28, 8.026, 23.953], [3.162, 6.226, 18.473], [10.731, 0.475, 19.102], [1.762, 7.647, 18.86], [10.819, 9.775, 23.578], [9.002, 2.318, 17.912], [10.242, 3.573, 12.68], [4.275, 1.033, 23.948], [7.365, 4.45, 17.66], [8.152, 1.028, 22.479], [5.463, 8.014, 19.915], [4.316, 6.276, 21.993], [9.732, 7.404, 16.034], [9.53, 8.029, 23.952], [3.566, -0.304, 18.172], [1.411, 8.744, 17.265], [4.272, 4.53, 23.953], [6.714, 4.526, 24.003], [4.31, 2.784, 21.993], [2.08, 1.169, 18.583], [5.569, 6.277, 23.578], [5.313, 0.348, 17.189], [2.903, 4.528, 22.477], [9.535, 2.648, 19.796], [9.408, 6.413, 19.901], [4.75, 6.132, 19.76], [7.035, 2.777, 22.189], [10.822, 6.277, 23.574], [8.778, 4.479, 20.257], [6.41, 9.234, 17.168], [8.439, 0.999, 20.376], [1.282, 1.405, 16.812], [9.561, 2.776, 21.995], [2.097, 4.431, 18.478], [9.936, 0.817, 16.852], [8.152, 4.528, 22.478], [4.514, 9.706, 19.972], [9.564, 9.776, 21.994], [1.465, 4.528, 24.0], [7.796, 8.936, 14.816], [9.26, 9.708, 19.751], [1.464, 1.026, 24.006], [6.721, 8.029, 24.004], [7.038, 9.776, 22.186], [5.564, 2.778, 23.576], [4.536, 0.326, 15.387], [3.129, 1.048, 20.414], [7.04, 6.278, 22.192], [5.572, 9.776, 23.577], [1.788, 9.778, 22.19], [4.314, 9.774, 21.995], [10.62, 8.182, 19.842], [9.564, 6.279, 21.992], [1.936, 6.89, 11.896], [2.907, 8.028, 22.478], [2.901, 1.028, 22.479], [0.95, 2.968, 19.306], [3.201, 4.476, 20.338], [1.791, 6.279, 22.184], [6.395, 1.935, 16.861], [10.815, 2.776, 23.579], [8.958, 9.577, 17.645], [8.156, 8.028, 22.48], [1.471, 8.026, 24.001], [2.918, 8.304, 20.316], [8.875, 1.752, 15.476], [8.814, 0.018, 13.097], [0.68, 5.86, 19.088], [7.769, 2.914, 16.318], [5.985, 0.249, 11.451], [5.731, 4.408, 19.86], [5.565, 6.396, 17.757], [5.544, 0.932, 19.357], [4.99, 5.433, 15.829], [3.433, 2.774, 18.288], [6.512, 9.305, 12.445], [5.481, 1.393, 12.716], [0.672, 8.424, 15.662], [4.267, 1.502, 14.079], [10.323, 4.805, 14.144], [7.564, 0.924, 10.918], [8.311, 5.232, 17.438], [5.778, 6.212, 16.552], [9.192, 4.86, 16.584], [1.426, 4.74, 16.626], [1.477, 7.018, 14.989], [3.247, 9.234, 12.043], [7.829, 8.336, 16.496], [10.785, 5.664, 15.616]]}, "run_times": ["melt and quench of 2 cells with the learned potential PET-MAD, 64 runs (168 atoms): 2,254 to 6,858 s each on 4 vCPUs (AMD EPYC, Intel Xeon).", "r²SCAN relaxation, 124 runs (168 atoms): 97 to 1,110 s each on 16 vCPUs (AMD EPYC, Intel Xeon).", "HSE06 single point, 4 runs (168 atoms): 434 to 783 s each on 16 vCPUs (AMD EPYC, Intel Xeon)."]}